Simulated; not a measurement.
{"formula": "ZnCo2O4", "space_group": "Fd-3m", "property": "the electronic and static permittivities, Born charges and optical vibrations at Γ", "method": {"name": "the dielectric response, starting from the crystal as relaxed in revPBE", "program": "our DFT code", "run_in": "revPBE", "as_run": ["Our DFT code calculated the response to a field and the vibrations at Γ by perturbation theory in revPBE, for the relaxed crystal. The k-mesh may be coarse for the vibrations. It wasn't refined further, since a small error in their forces would change the static permittivity by under 4%."], "by_quantity": ["birefringence: revPBE, of the electrons alone, at long wavelengths; in size", "refractive index: revPBE, of the electrons alone, at long wavelengths"], "in_general": "Perturbation theory gives the electronic permittivity and, except in most magnets, the Born charges. Where it can't take the ground state's functional, another stands in. Harmonic vibrations give the ions' part. Against measurements, r²SCAN's electronic permittivity was typically 5% off (HSE06's 2%), at worst 31% high or 66% low, and the top frequency 3%. Across 120 crystals, r²SCAN's static permittivity was typically 4% off below 20, and 21% above. Our DFT code gives the electrons' response and force constants. A repeat uses VASP. Our own scripts take slopes where runs give only forces or Berry phases, impose symmetry and sum rules, find the modes, and apply Gonze and Lee's formulas.", "caveats": ["In our tests r²SCAN's ε∞ was 7% above measurement in GaAs, but 29% in Cu₂O, whose band edge has d states."]}, "notes": ["Our DFT code calculated the response to a field and the vibrations at Γ by perturbation theory in revPBE, for the relaxed crystal. The k-mesh may be coarse for the vibrations. It wasn't refined further, since a small error in their forces would change the static permittivity by under 4%."], "caution": "Some of these results are doubtful; see the notes after them.", "values": {"electronic_permittivity": 9.95, "static_permittivity": 13.3, "refractive_index": 3.155, "birefringence": 0, "lowest_optical_vibration_at_Γ_in_cm⁻¹": 167, "highest_vibration_at_Γ_without_the_longitudinal_shift_in_cm⁻¹": 659, "highest_vibration_at_Γ_with_the_longitudinal_shift_in_cm⁻¹": 659}, "structure": {"origin_choice": 2, "cell": {"a": 8.209}, "sites": [["Zn", "8a", 0.125, 0.125, 0.125], ["Co", "16d", 0.5, 0.5, 0.5], ["O", "32e", 0.2648, 0.2648, 0.2648]], "relaxed_in": "revPBE", "starting_structure": "a calculated one from the Materials Project"}, "notes_on_the_results": {"notes": ["Electronic permittivity ε∞, with the ions held: 9.95. Well below the gap and above the vibrations, the mean gives a refractive index of 3.155. In revPBE, whose gaps are usually too narrow, the least direct gap is only 0.77 eV, so the index and the figures that follow from it may be too large. In our tests r²SCAN's ε∞ was 7% above measurement in GaAs, but 29% in Cu₂O, whose band edge has d states.", "Born charges in e, as means over directions: Zn +2.30, Co +2.15 (principal values +1.56, +1.56 and +3.33), O −1.65.", "Static permittivity, with the ions free and the cell held: 13.3. Of the 3.31 that the ions add to the mean, 1.82 comes from the vibration at 534 cm⁻¹ (kinetic energy 69% O and 31% Co) and 1.06 from that at 185 cm⁻¹ (66% Zn and 25% Co). The polar vibrations' mean frequency, weighted by what each adds and taken over inverse squares, is 290 cm⁻¹.", "Optical vibrations at Γ, without the longitudinal shift, in cm⁻¹: 167 (×3), 185* (×3), 233 (×3), 346 (×2), 364* (×3), 414 (×3), 440 (×2), 444, 476 (×3), 478 (×3), 492 (×2), 534* (×3), 570 (×3), 596* (×3), 638, 659. Those marked * are infrared-active. The lowest one's kinetic energy is 95% Zn, and the highest one's 100% O. With the field that a long polar wave brings, the polar vibrations reach 614 cm⁻¹ at most, so the highest frequency is still the 659 of one that isn't polar."], "on_the_method": {"caveats": ["In revPBE, whose gaps are usually too narrow, the least direct gap is only 0.77 eV, so the index and the figures that follow from it may be too large."]}}, "run_times": {"this_calculation": ["Our DFT code, revPBE DFPT Γ-point phonons, permittivity and Born charges with their ground state (14 atoms, 7×7×7 k-mesh, further k-points of its own for the field's response): 31 s on 16 vCPUs (AMD EPYC)."]}}